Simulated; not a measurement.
{"formula": "CaPbTeO6", "space_group": "P312", "property": "band gap", "method": {"name": "HSE06, without phonons or spin–orbit coupling, but for the values that name the coupling", "program": "dft", "known_error": "In our tests on 150 semiconductors to which it gave 1 to 4 eV, HSE06 missed the measured gap by 0.3 eV on average, and was up to about 1 eV too narrow in ionic ones."}, "notes": ["HSE06's band edges were sought on its k-mesh, at points where the ground state's bands lie at or near their edges, and where its own levels pointed to a narrower gap. So a place that symmetry doesn't fix is usually taken from those bands, and is only rough.", "The change that spin–orbit coupling makes to the gap is from HSE06 made self-consistent with it.", "Coordinates of k are in the reciprocal axes of the conventional cell."], "structure": {"cell": {"a": 5.417, "c": 4.971}, "sites": [["Ca", "1a", 0, 0, 0], ["Pb", "1d", "1/3", "2/3", 0.5], ["Te", "1f", "2/3", "1/3", 0.5], ["O", "6l", 0.3786, 0.0322, 0.7214]], "relaxed_in": "r²SCAN", "starting_structure": "a calculated one, made by putting other elements into a structure from the Materials Project or the Crystallography Open Database and relaxing it with the learned potential PET-OMat"}, "values": {"band_gap_eV": 3.37, "gap_type": "indirect", "valence_top_at": "near k = (0.66, −0.32, 0.21)", "conduction_bottom_at": "Γ", "least_direct_gap_eV": 3.54, "least_direct_gap_at": "Γ", "band_gap_with_spin_orbit_eV": 3.38, "least_direct_gap_with_spin_orbit_eV": 3.55}, "ground_state": {"method": "r²SCAN", "program": "dft", "energy_above_hull_meV_per_atom": 7, "band_gap_eV": 2.31, "band_gap_with_spin_orbit_eV": 2.32, "magnetic_order": "none"}, "notes_on_the_results": {"notes": ["The remaining notes are on the crystal's structure and ground state.", "The crystal lies 7 meV per atom above another structure of this formula, one from Alexandria in space group P-31c."]}, "run_times": {"this_property": ["HSE06 single point with band energies, 2 runs (9 atoms): 5 s (36 k-points, bands at 1 k-point) and 29 s (81 k-points, bands at 4 k-points) on 16 vCPUs.", "HSE06+SOC single point with band energies (9 atoms, 36 k-points, bands at 1 k-point): 86 s on 16 vCPUs (Intel Xeon).", "Together these used 32 vCPU-minutes."]}}